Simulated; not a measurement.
{"formula": "C16H6Cl2N4", "space_group": "P2_1/c", "property": "relaxed structure and formation energy", "method": {"name": "r²SCAN+rVV10", "program": "dft", "known_error": "On molecular and organic crystals with hydrogen in our tests, none with a Hubbard U, it put 14 formation energies 0.1 eV per atom below their measured enthalpies, and made volumes 5% too small, on average. Its competing phases and elements may have used any of our builds. Put on one zero, their energies agreed within 0.13 meV per atom in nine of ten, but about one magnetic run in fifty ended in another state."}, "notes": ["The hull is built from a list of measured and predicted phases of these elements, in the same method. Most of those were relaxed by a learned potential and then loosely by DFT, which in a few left the potential's cell as it was.", "The formation energy leaves out zero-point energy, which matters with so much hydrogen.", "The cohesive energy is relative to free atoms, and not to free molecules.", "An organic compound can lie far above the hull and still keep, since its bonds change only over high barriers.", "The groups are judged by their atoms' distances, and leave out bonds to metals.", "A label such as C1 counts that element's sites, in the structure's order.", "The formation energy is relative to graphite, H₂ molecules, N₂ molecules and Cl₂ molecules.", "Our list of phases has no other structure of this formula, so none was compared."], "caution": "Some of these results are doubtful; see the notes after them.", "values": {"formation_energy_eV_per_atom": 0.134, "energy_above_hull_meV_per_atom": 372, "cohesive_energy_eV_per_atom": 5.55, "band_gap_eV": 1.6, "gap_is_direct": false, "least_direct_gap_eV": 1.75, "density_g_per_cm3": 1.75, "volume_Å3_per_atom": 10.99, "magnetic_order": "none", "covalent_groups_of_non_metals_per_formula_unit": {"C16H6Cl2N4": 1}, "dimensions_of_bonding": 0, "is_polar": false, "nearest_neighbours_Å": {"C–H": 1.08, "C–N": 1.29, "C–C": 1.38, "C–Cl": 1.73}, "neighbours": {"C1": "2 C at 1.38 and 1.40 Å (122° apart) and 1 Cl at 1.73 Å", "C2, C3, C4 and C5": "1 N at 1.29 to 1.38 Å and 2 C at 1.40 to 1.49 Å", "C6, C7 and C8": "1 H at 1.08 Å and 2 C at 1.38 to 1.40 Å (C–C–C 119 to 121°)", "H1, H2 and H3": "1 C at 1.08 Å", "N1 and N2": "2 C at 1.29 to 1.38 Å (112° apart)", "Cl": "1 C at 1.73 Å"}, "lowest_mixture_of_other_formulas": [{"formula": "C", "share_of_atoms": 0.566}, {"formula": "NH4Cl", "space_group": "P-43m", "share_of_atoms": 0.321, "formation_energy_eV_per_atom": -0.706, "structure_is_from": "the Materials Project"}, {"formula": "N2", "space_group": "P4_2/mnm", "share_of_atoms": 0.089, "formation_energy_eV_per_atom": -0.047, "structure_is_from": "the Materials Project"}, {"formula": "C2Cl6", "space_group": "Pnma", "share_of_atoms": 0.024, "formation_energy_eV_per_atom": -0.301, "structure_is_from": "the Materials Project"}], "energy_above_that_mixture_meV_per_atom": 372}, "measured": ["Measured at an unlisted temperature: a = 3.819 Å, b = 19.499 Å, c = 9.078 Å and β = 104.51° (Chem.Commun., 2015; COD 7116634). The relaxed volume is 6.0% smaller. In the measured cell, the relaxed fractional coordinates put every atom but H within 0.09 Å of its measured place, and every H within 0.26 Å. A measured place of H is often rough, above all where it was found with X-rays, which hardly see H and put it too near the atom that it is bonded to.", "Measured: volume 11.69 Å³/atom (296 K, diffraction)."], "structure": {"cell": {"a": 3.69, "b": 19.114, "c": 8.999, "beta": 104.12}, "sites": [["C", "4e", 0.0477, 0.1445, 0.0205], ["C", "4e", 0.0729, 0.068, 0.812], ["C", "4e", 0.098, 0.5017, 0.1181], ["C", "4e", 0.1169, 0.5485, 0.9878], ["C", "4e", 0.1419, 0.618, 0.7937], ["C", "4e", 0.1584, 0.6943, 0.5804], ["C", "4e", 0.1621, 0.0824, 0.9691], ["C", "4e", 0.2531, 0.6803, 0.7351], ["H", "4e", 0.2405, 0.7433, 0.5374], ["H", "4e", 0.329, 0.0456, 0.0487], ["H", "4e", 0.4158, 0.7176, 0.8146], ["N", "4e", 0.1996, 0.0056, 0.7653], ["N", "4e", 0.2407, 0.6078, 0.9504], ["Cl", "4e", 0.1676, 0.1607, 0.2153]], "relaxed_in": "r²SCAN+rVV10", "before_relaxation": {"source": "a measured one from the Crystallography Open Database", "space_group": "P2_1/c", "cell": {"a": 3.819, "b": 19.499, "c": 9.078, "beta": 104.51}, "sites": [["C", "4e", 0.059, 0.1438, 0.0158], ["C", "4e", 0.078, 0.0684, 0.8097], ["C", "4e", 0.0983, 0.5009, 0.1172], ["C", "4e", 0.1149, 0.5474, 0.9878], ["C", "4e", 0.1351, 0.6163, 0.7953], ["C", "4e", 0.147, 0.6917, 0.5854], ["C", "4e", 0.1689, 0.0835, 0.9654], ["C", "4e", 0.2425, 0.6773, 0.7378], ["H", "4e", 0.2178, 0.7328, 0.5494], ["H", "4e", 0.3042, 0.0524, 0.0346], ["H", "4e", 0.3819, 0.7087, 0.8047], ["N", "4e", 0.2026, 0.0064, 0.7638], ["N", "4e", 0.2384, 0.6056, 0.9524], ["Cl", "4e", 0.178, 0.1615, 0.209]]}}, "notes_on_the_results": {"notes": ["DFT reaches this structure both by itself and after a learned potential has taken the relaxation's first steps. No distortion of lower symmetry was looked for, except any that an order of spins or orbitals brings, so the crystal may be unstable against one.", "Its volume ends 6% smaller than in the measured structure from which it began. The calculation leaves out thermal and zero-point expansion.", "The strongest bonds, judged by their lengths, form separate C₁₆H₆N₄Cl₂ groups, and the shortest contact between those is H–N at 2.32 Å. Between atoms other than H it is C–C at 3.34 Å.", "No moments survive from a start with parallel spins.", "The band gap is indirect, from the zone-boundary point k = (0, 0.5, 0.5) to the zone-boundary point k = (0.5, 0, 0). The least direct gap lies at the zone-boundary point k = (0, 0.5, 0.5). Here k is in the reciprocal axes of the conventional cell.", "In our tests on crystals of molecules, so narrow a gap in r²SCAN+rVV10 was typically 25 to 40% narrower than HSE06's, which may itself be too narrow."]}, "run_times": {"relaxation_and_ground_state": ["The learned potential PET-MAD, first guess at the structure, which DFT may not use (56 atoms): 20 s on 4 vCPUs (Intel Xeon).", "r²SCAN+rVV10 single point, 2 runs (56 atoms, 18 k-points, spin-polarised): 15 s each on 16 vCPUs (AMD EPYC).", "r²SCAN+rVV10 relaxation, 5 runs (56 atoms): from 14 s (10 k-points, 9 steps) to 67 s (18 k-points, 13 steps) on 16 vCPUs, summing to 2.4 min.", "r²SCAN+rVV10 single point with band energies, 3 runs (56 atoms, 18 k-points): from 11 s (bands at 10 k-points) to 19 s (bands at 47 k-points) on 16 vCPUs, summing to 43 s.", "Together these used 59 vCPU-minutes."]}}